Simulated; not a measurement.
{"formula": "GdYRh2Ga", "space_group": "Imm2", "property": "plasma frequency and Fermi velocity", "method": {"name": "r²SCAN", "program": "The DFT code and BoltzTraP2 26.3.1", "known_error": "In our tests on 28 metals, its plasma frequencies missed the measured ones by 13% in the median and were mostly too high, most of all in the magnets Fe and FeSn, at 1.7 and 2.6 times the measured."}, "notes": ["BoltzTraP2 interpolated the bands from 2186 irreducible k-points. The sums over the Fermi surface are at 300 K, without spin–orbit coupling. The plasma frequency is Drude's, unscreened. All electrons are taken to have one mean free path λ, which isn't calculated. Correlations that make electrons heavier are left out.", "These are the figures of the magnetic order that is given, and can change much with that order.", "The remaining notes are on the crystal's structure and ground state.", "r²SCAN can choose the wrong magnetic order in a metal."], "caution": "The crystal's structure or ground state is in some doubt; see the notes after the results.", "structure": {"cell": {"a": 4.148, "b": 5.806, "c": 8.345}, "sites": [["Gd", "2a", 0, 0, 0], ["Y", "2a", 0, 0, 0.4015], ["Rh", "4d", 0, 0.257, 0.7014], ["Ga", "2b", 0, 0.5, 0.2006]], "relaxed_in": "r²SCAN", "starting_structure": "a calculated one from the Open Quantum Materials Database"}, "values": {"plasma_frequency_eV": 3.16, "rms_fermi_velocity_1e5_m_per_s": 3.99, "resistivity_times_mean_free_path_1e-16_ohm_m2": 22.0, "lowest_plasma_frequency_eV": 2.19, "highest_plasma_frequency_eV": 4.28, "resistivity_times_mean_free_path_along_best_axis_1e-16_ohm_m2": 13.9, "resistivity_times_mean_free_path_along_worst_axis_1e-16_ohm_m2": 37.1}, "ground_state": {"method": "r²SCAN", "program": "dft", "energy_above_hull_meV_per_atom": 0, "magnetic_order": "antiferromagnetic", "kind_of_order_is_decided_in_this_method": false}, "notes_on_the_results": {"notes": ["The plasma frequency is 4.28 eV along a, 2.62 along c and 2.19 along b, with a root mean square of 3.16.", "The resistivity times λ is 13.9 × 10⁻¹⁶ Ω m² along a, 26.9 along c and 37.1 along b, with a harmonic mean of 22.0.", "The remaining notes are on the crystal's structure and ground state.", "The magnetic order is undecided, since the lowest states are too close to rank with confidence."]}, "run_times": {"this_property": ["r²SCAN single point with band energies, 11 runs (10 atoms, 432 k-points, spin-polarised): from 2.5 min (bands at 294 k-points) to 8.6 min (bands at 423 k-points) on 16 vCPUs, summing to 42 min.", "BoltzTraP2, band interpolation and Boltzmann transport, 4 runs (10 atoms, 12 bands): from 4 s (113 irreducible k-points) to 26 s (2,186 irreducible k-points) on 4 vCPUs (AMD EPYC), summing to 45 s.", "Together these used 11 vCPU-hours."]}}